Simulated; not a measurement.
{"formula": "TlInP2Se6", "space_group": "P-1", "property": "relaxed structure and ground state", "method": {"name": "RPBE", "program": "dft", "in_general": "The crystal is relaxed with density functional theory in a plane-wave PAW code, using RPBE, a GGA functional, with spin. DFT starts from a learned potential's guess (PET-MAD or PET-OMat) where that lies near the starting structure, and from the starting structure too where the guess goes far. A few collinear magnetic orders are tried wherever a moment survives, and the relaxation keeps the starting symmetry unless such an order lowers it. All this is at 0 K, for perfectly ordered crystals, without zero-point energy, spin–orbit coupling, a Hubbard U or long-range dispersion forces.", "caveats": ["Spin–orbit coupling, which is left out, may narrow this gap. In our tests on 202 insulators with thallium, pooled over methods from PBE and r²SCAN to hybrids and G₀W₀, it took 0.15 eV off the gap in the median, and up to 1.0."]}, "structure": {"cell": {"a": 6.751, "b": 9.158, "c": 13.326, "alpha": 108.96, "beta": 97.75, "gamma": 99.32}, "sites": [["Tl", "2i", 0.1851, 0.2971, 0.0168], ["In", "2i", 0.2894, 0.0707, 0.5895], ["P", "2i", 0.1323, 0.7077, 0.2877], ["P", "2i", 0.1711, 0.9409, 0.2537], ["Se", "2i", -0.0271, 0.2311, 0.5507], ["Se", "2i", 0.134, 0.9961, 0.7534], ["Se", "2i", 0.0991, 0.476, 0.8387], ["Se", "2i", 0.2693, 0.9102, 0.102], ["Se", "2i", 0.4354, 0.6436, 0.2985], ["Se", "2i", 0.4102, 0.1154, 0.398]], "relaxed_in": "RPBE", "starting_structure": "a measured one from the Crystallography Open Database", "before_relaxation": {"space_group": "P-1", "cell": {"a": 6.431, "b": 7.5, "c": 12.124, "alpha": 100.55, "beta": 93.74, "gamma": 113.45}, "sites": [["Tl", "2i", 0.1888, 0.3281, 0.0387], ["In", "2i", 0.2938, 0.0696, 0.5937], ["P", "2i", 0.066, 0.6531, 0.2967], ["P", "2i", 0.1999, 0.946, 0.2467], ["Se", "2i", 0.0563, 0.285, 0.5373], ["Se", "2i", 0.0946, 0.9807, 0.7765], ["Se", "2i", 0.2043, 0.5604, 0.8306], ["Se", "2i", 0.329, 0.9095, 0.0897], ["Se", "2i", 0.3573, 0.5744, 0.3171], ["Se", "2i", 0.4689, 0.1586, 0.39]]}}, "values": {"volume_Å3_per_atom": 37.66, "density_g_per_cm3": 3.77, "formation_energy_eV_per_atom": -0.284, "band_gap_eV": 1.56, "least_direct_gap_eV": 1.71, "magnetic_order": "none"}, "measured": ["The calculation began from the structure of COD 4000513 (McGuire et al., Chemistry of Materials, 2005, doi:10.1021/cm050412c)."], "notes_on_the_results": {"notes": ["Relaxed TlInP₂Se₆: space group P-1, 20 atoms in the primitive cell, 37.66 Å³ per atom, 3.77 g/cm³", "Neighbours: Tl has 4 Se at 3.22 to 3.62 Å [TlSe₄, all to one side, with angles of 63 to 139°; 1 more Se at 3.98 Å]. In has 6 Se at 2.77 to 2.91 Å [InSe₆ octahedron, angles 84 to 103°]. P1 and P2 have 3 Se at 2.16 to 2.28 Å and 1 P at 2.31 Å. Se1 and Se6 have 1 P at 2.28 Å and 2 In at 2.86 to 2.91 Å. Se2 has 1 P at 2.23 Å, 1 In at 2.77 Å (P–Se–In 105°) and 1 Tl at 3.62 Å. Se3 has 1 P at 2.17 Å and 2 Tl at 3.33 and 3.38 Å. Se4 has 1 P at 2.16 Å and 1 Tl at 3.22 Å (P–Se–Tl 87°). Se5 has 1 P at 2.22 Å and 1 In at 2.77 Å (P–Se–In 104°). The shortest Tl–P distance is 3.79 Å.", "The strongest bonds, judged by their lengths, form layers, and the shortest contact between those is Tl–Se at 4.16 Å.", "DFT ends in this structure both from the starting structure and from a learned potential's guess.", "Formation energy: −0.284 eV per atom, from hcp Tl (space group P6_3/mmc), tetragonal In (space group I4/mmm), black P (space group Cmce; measured enthalpies usually start from red P or else from white P, which lies higher) and trigonal Se (space group P3_121).", "Magnetism: no moments survive from a start with parallel spins.", "Band gap (RPBE): 1.56 eV, indirect, from a point near k = (0.4, 0.37, −0.02) to Γ. The least direct gap is 1.71 eV, at a point near k = (0, 0, 0.33). Spin–orbit coupling, which is left out, may narrow this gap. In our tests on 202 insulators with thallium, pooled over methods from PBE and r²SCAN to hybrids and G₀W₀, it took 0.15 eV off the gap in the median, and up to 1.0. Here k is in the reciprocal axes of the conventional cell."]}, "run_times": {"this_calculation": ["RPBE single point, 2 runs (20 atoms, 18 k-points, spin-polarised): 24 s each on 4 vCPUs (AMD EPYC).", "RPBE relaxation, 5 runs (20 atoms): from 7 s (18 k-points, 2 steps) to 38 s (18 k-points, 15 steps) on 16 vCPUs (AMD EPYC), summing to 87 s.", "RPBE single point with band energies, 2 runs (20 atoms, 18 k-points): 16 s (bands at 69 k-points) and 18 s (bands at 37 k-points) on 16 vCPUs (AMD EPYC).", "Together these used 35 vCPU-minutes."]}}